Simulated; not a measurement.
{"formula": "Hf2Pd9Te", "space_group": "P4/mmm", "property": "optical response and colour of a metal", "method": {"name": "r²SCAN", "program": "dft", "known_error": "In our tests on 21 metals, its reflectance near 633 nm missed the measured one by 4 percentage points in the median, but by 19 to 28 in copper, TiN and AuAl₂, and in an earlier test by 38 in VN."}, "notes": ["The spectrum is that of independent particles, without local fields or spin–orbit coupling. The free electrons' damping isn't calculated, but taken as 0.1 eV. The transitions between bands are smeared by 0.1 eV, and their lifetimes, which would smooth peaks and dips, are left out.", "A reflectance is a flat surface's at normal incidence, and the colour is that of its mirror reflection in daylight. They and ε are means over polarisations. The film is free-standing and has that mean ε, and the sunlight is AM1.5G. The sphere is far smaller than the wavelength, and a value for a range is a mean over photon energy.", "The lowest plasmon is taken as the first energy at which ε₁ rises through zero with an ε₂ under 2, or under 5 if that zero is sharp."], "values": {"unscreened_plasma_energy_of_free_electrons_eV": 3.25, "least_unscreened_plasma_energy_over_polarisations_eV": 1.96, "polarisation_of_plasmon_and_onset": "across c", "lowest_plasmon_eV": null, "interband_onset_eV": null, "reflectance_percent": {"450 nm": 58, "550 nm": 55, "633 nm": 53, "650 nm": 52}, "permittivity_at_633_nm": {"ε1": 15, "ε2": 26}, "interband_ε2": {"0.5 eV": 25, "0.75 eV": 24, "1 eV": 19, "1.25 eV": 20, "1.5 eV": 22, "2 eV": 26, "3 eV": 20, "5 eV": 8.4}, "colour_CIELAB": {"L*": 79, "a*": -3, "b*": -3, "C*": 4}, "sunlight_absorbed_by_an_opaque_piece_percent": 46, "daylight_through_a_10_nm_film_percent": 15, "width_of_hyperbolic_range_eV": 0.03, "absorption_of_a_small_sphere_in_water_um2_per_um3": {"400 to 700 nm": 9.4, "700 to 1350 nm": 3.9}, "mean_interband_ε2_from_800_to_2500_nm": 22}, "structure": {"cell": {"a": 3.992, "c": 12.186}, "sites": [["Hf", "2g", 0, 0, 0.3353], ["Pd", "1c", 0.5, 0.5, 0], ["Pd", "2e", 0, 0.5, 0.5], ["Pd", "2h", 0.5, 0.5, 0.339], ["Pd", "4i", 0, 0.5, 0.1791], ["Te", "1a", 0, 0, 0]], "relaxed_in": "r²SCAN", "starting_structure": "a calculated one from the Alexandria database"}, "ground_state": {"method": "r²SCAN", "program": "dft", "energy_above_hull_meV_per_atom": 26, "magnetic_order": "none"}, "notes_on_the_results": {"notes": ["The free electrons' plasma energy is 3.25 eV (3.7 across c and 2.0 along c). The plasmon is given for light polarised across c, where the crystal conducts best. That polarisation's ε₁ first rises through zero at 0.93 eV, but with an ε₂ of 16 that is too damped to count as a plasmon. That polarisation has no plasmon up to 24 eV.", "Up to 8 eV, the mean ε₂ of the transitions between bands has local peaks of 31 at 0.6 eV, 34 at 2.4 eV and 16 at 4.1 eV. For light polarised across c, the ε₂ of the transitions between bands is already over 1 at 0.3 eV, the lowest energy that is looked at, so no onset is given.", "The absorption of a small sphere of it in water has no strong, clear peak between 0.5 and 5 eV, but rises to 64 μm² per μm³ by 5 eV. The sphere's plasmon needs ε₁ near −3.5 and a small ε₂.", "From 0.3 eV, the lowest energy that is looked at, to 0.92 eV, ε₁ is negative for one polarisation and positive for another, and that is the widest of several such stretches. But to count as hyperbolic it has to be larger in size than ε₂ in both, and no such range is 0.05 eV wide. Within that stretch it comes nearest at 0.41 eV, where ε is −44 + 39i across c and 24 + 22i along c."]}, "run_times": {"this_property": ["r²SCAN single point with independent-particle optics (12 atoms, 324 k-points, 162-point k-mesh for the optics, 230 bands, k·p interpolation between the k-points): 4.3 min on 4 vCPUs (Intel Xeon)."]}}